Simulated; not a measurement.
{"what": "Modifying a surface, as before an etch: added N, on bare Cu(111)", "coverage": "4 N atoms in the cell, which is 6.1 per nm², or 1/3 for each (1×1) cell of the unreconstructed face", "series": "The coverage changes, through 1, 3, 4, 6, 9 and 12 in the cell.", "method": "Plane-wave PAW DFT in our DFT code, with a smooth cutoff centred on 570 eV, a shifted 4×4 mesh, a dipole correction, and Gaussian smearing of 0.2 eV, extrapolated to zero. Slabs and gases were relaxed in r²SCAN+rVV10. RPBE and rev-vdW-DF2 are single points on the r²SCAN+rVV10 structures and lattice, and of those only rev-vdW-DF2 has dispersion. The cell keeps the untreated lattice, so a modified layer can be strained. Energies have no zero-point, thermal or spin–orbit terms, and none is a barrier. Each slab's energy had a search for lower electronic states, spin-polarised ones included. Each gas is the lowest of a few shapes, in each functional's own lowest spin, which needn't be the measured ground state.", "starting_surface": "Cu₆₀, over 65.9 Å². The slab was cut from the bulk crystal, with 5 atomic layers. The lowest 2 are held at the bulk's places.", "search": "Basin hopping with short anneals, on the learned potentials PET-MAD-XS and PET-MAD-S (1.6), which have no spin, tried 5,617 structures, with the added atoms on the surface, in its bonds and beneath it. From the lowest, 400 more were tried on another learned potential. In at least one round the lowest there didn't count, as part of its layer had come off or stood too high. The lowest structures on like materials, at a lower coverage (repeated at other sites) and with other added elements were also tried here, first on a learned potential. The surface's own atoms could move, but none was added or lost. A structure didn't count if a molecule had come off, if two like added atoms had bonded, if one lay among the held atoms, or if it stood over 6 Å above the starting top. DFT calculated 20 of them and relaxed 17, with PET-MAD-S choosing the optimiser's steps. DFT ranked them without spin, apart from the few that had a search for lower states, and then tried 17 of the others again with spin. The lowest in this cell needn't be the real surface's form, nor one that it can reach.", "known_errors": "This kind's check against measurements passed for structures, and missed for energies and levels. In r²SCAN+rVV10, 25 bond lengths of adatoms on metals, Si and Ge were off by a mean 1.3% (0.03 Å), and the commonest site was right in all 30 layers, though for I on Ni(100) the lowest structure was a rebuilt one, and not the measured overlayer. It overbound H, O, Cl and I on metals by a mean 12% of the bond to the free atom (0.41 eV in 14 cases, against a mark of 8%), and by 28% in the four with a halogen. On those 14, rev-vdW-DF2 erred by 12% and RPBE by 5%. They take the lowest calculated coverage, which can be below the measured one. In r²SCAN+rVV10, eight changes of a work function, ionisation energy or electron affinity were off by a mean 38% (0.51 eV, against a mark of 25%), and 11 of 12 measured signs were right. The largest error was 87% (2.6 eV), for O on diamond, where the search found a rebuilt layer that the real surface needn't have. Against nine measured enthalpies of reactions among main-group gases, the bare electronic energies were off by a mean 2% (0.16 eV) in r²SCAN+rVV10, 8% in RPBE, 5% in rev-vdW-DF2 and 2% in HSE06. Against four of tungsten's fluorides, which also lack spin–orbit coupling, r²SCAN+rVV10 overbound by a mean 7% (0.9 eV). Removal energies haven't been checked against measurements, and aren't etch rates. They can jump by several eV between coverages, with how well the hole heals. Of about 1,600 whose remaining atoms another calculation also reached, a fifth were over 10% lower with the rest in its lowest known form. RPBE's removal energies can be far below the others'. In one test each on Si, TiN and HfO₂, relaxing the slabs in RPBE at its own volume raised them by 1, 5 and 19% (up to 0.65 eV), which closed under a fifth of that difference. A second search, twice as hard and from another seed, ended over 0.05 eV a cell above or below the first in 3 of 78 plain overlayers, and in 33 of 76 rebuilt layers. Those 33 differed by a median 3% of the mean reaction energy (0.04 eV), and four by over 10%. On the same structures and one k-point, VASP differed from our DFT code by a mean 0.7% in both 173 reaction energies (0.01 eV) and 100 removal energies (0.03 eV). Lower structures can still have been missed. A rebuilt layer's shift of levels depends on the structure that its search ended in, which all the methods share. In 76 such layers a second search moved it by a mean 22% (0.24 eV) in r²SCAN+rVV10, and by up to 2 eV, with a change of sign. It moved 78 plain overlayers' shifts by a mean 4%, and seven of those by 0.05 to 0.5 eV.", "lowest_structure_in_r²SCAN+rVV10": "Back bonds broken in the cell: 14. Added atoms that lie beneath a neighbour: 0. Atoms other than H, N, O, S and halogens that lie over 1.2 Å from the starting places that they best match: 2 Cu (up to 1.7 Å). New bonds among the surface's own atoms: 3 Cu–Cu.", "reaction_energies_eV (negative is downhill)": [{"reaction": "1/2 N₂(g) → N(surface)", "mean_from_the_starting_surface": {"r²SCAN+rVV10": 1.02, "RPBE": 1.71, "rev-vdW-DF2": 1.19}, "methods_on_its_sign": "they agree", "mean_from_3_to_4_in_the_cell": {"r²SCAN+rVV10": 1.31, "RPBE": 1.95, "rev-vdW-DF2": 1.34}}, {"reaction": "N(g) → N(surface)", "mean_from_the_starting_surface": {"r²SCAN+rVV10": -3.78, "RPBE": -3.34, "rev-vdW-DF2": -3.96}, "methods_on_its_sign": "they agree"}, {"reaction": "NH₃(g) → N(surface) + 3/2 H₂(g)", "mean_from_the_starting_surface": {"r²SCAN+rVV10": 2.01, "RPBE": 2.52, "rev-vdW-DF2": 2.03}, "methods_on_its_sign": "they agree"}], "taking_off_an_atom": {"about": "The energy to take one atom of the surface into the gas, alone or with ligands from within 5 Å. PET-MAD-S ranked up to 12 unlike atoms that have enough within that reach, mostly with only their own and the nearest others, and DFT relaxed what the easiest of those left behind. That had no further search, so each value is an upper bound on its reaction's energy in this cell. A lone atom was taken from a modified site. Bonds and moves are net changes, since a like atom can drop into the hole. Only these products were tried.", "from_this_surface": [{"leaves_as": "Cu(g)", "its_unpaired_electrons_in_r²SCAN+rVV10": 1, "energy_eV": {"r²SCAN+rVV10": 3.54, "RPBE": 2.33, "rev-vdW-DF2": 2.99}, "methods_on_the_sign": "they agree", "bonds_cut": {"Cu–Cu": 8}, "net_bonds_gained_by_the_rest": {"Cu–N": 1}, "atoms_tried": 10, "largest_move_of_the_rest_Å": 1.25}], "from_the_starting_surface": [{"leaves_as": "Cu(g)", "its_unpaired_electrons_in_r²SCAN+rVV10": 1, "energy_eV": {"r²SCAN+rVV10": 5.08, "RPBE": 3.77, "rev-vdW-DF2": 4.41}, "methods_on_the_sign": "they agree", "bonds_cut": {"Cu–Cu": 9}, "atoms_tried": 1, "largest_move_of_the_rest_Å": 0.04}]}, "the_modified_layer": {"about": "All in r²SCAN+rVV10, as means over each group. For the surface's own atoms, two numbers are the values before and after the modification. Bonds are judged by distance. A back bond joins two of the starting surface's atoms, other than H and terminal groups, and counts as broken once it's 25% longer or another atom has gone into it. ICOHP (more negative for a stronger covalent bond, and not a bond energy) and the bond order ICOBI come from our DFT code's own, still provisional projection, and compare only between bonds of the same elements. Bader's charges are left out where their basins are in doubt. Löwdin's depend on the projection, and show only trends.", "added_atoms": [{"atoms": "2 N, bonded to 5 Cu", "height_over_those_Å": 0.19, "Bader_charge_e": -1.21, "Löwdin_charge_e": -1.29, "N–Cu": {"length_Å": 1.958, "range_Å": [1.83, 2.21], "ICOHP_eV": -2.53, "ICOBI": 0.32}}, {"atoms": "2 N, bonded to 4 Cu", "height_over_those_Å": 0.46, "Bader_charge_e": -1.14, "Löwdin_charge_e": -1.23, "N–Cu": {"length_Å": 1.866, "range_Å": [1.82, 1.9], "ICOHP_eV": -3.19, "ICOBI": 0.42}}], "lowest_and_highest_added_atom_over_the_starting_top_Å": [-0.2, 1.08], "mean_distance_to_the_nearest_like_added_atom_Å": {"N": 3.63}, "the_surface's_atoms": [{"atoms": "6 Cu, bonded to 1 N of the added atoms", "rise_Å": 0.11, "Bader_charge_e": [-0.01, 0.21], "change_of_Löwdin_charge_e": 0.21, "back_bonds_an_atom": {"before": 10.0, "kept": 9.0, "broken": 1.0, "new": {"Cu": 0.3}}, "kept_back_bonds": {"to": "Cu", "length_Å": [2.513, 2.552], "ICOHP_eV": [-0.84, -0.78], "ICOBI": [0.114, 0.108]}}, {"atoms": "6 Cu, bonded to 2 N of the added atoms", "rise_Å": 0.51, "Bader_charge_e": [-0.03, 0.52], "change_of_Löwdin_charge_e": 0.51, "back_bonds_an_atom": {"before": 9.0, "kept": 6.5, "broken": 2.5, "new": {"Cu": 0.5}}, "kept_back_bonds": {"to": "Cu", "length_Å": [2.513, 2.589], "ICOHP_eV": [-0.87, -0.54], "ICOBI": [0.125, 0.073]}}], "broken_back_bonds_in_the_cell": 14}, "levels_eV": {"work_function_before_and_after": {"r²SCAN+rVV10": [4.95, 4.9], "RPBE": [4.66, 4.6], "rev-vdW-DF2": [5.06, 5.04]}, "its_change": {"r²SCAN+rVV10": -0.05, "RPBE": -0.06, "rev-vdW-DF2": -0.02}}, "other_structures": {"others_that_r²SCAN+rVV10_relaxed_to_within_0.01_to_0.2_eV_a_cell": 10, "some_with_other_sites_or_bonds (which needn't be the next lowest)": [{"r²SCAN+rVV10_energy_above_this_one_eV_a_cell": 0.09, "added_atoms": "2 N bonded to 5 Cu, with at least one of those over 0.6 Å above it; 1 N bonded to 4 Cu; 1 N bonded to 5 Cu. Broken bonds of the surface's own: 20. New ones: 1."}]}, "structure": {"about": "Relaxed in r²SCAN+rVV10, in Cartesian Å, and without its 36 deepest atoms.", "cell": [[8.721, 0.0, 0.0], [-4.36, 7.553, 0.0], [0.0, 0.0, 28.0]], "added": ["N 0.86 5.26 11.28", "N 4.17 6.79 11.14", "N -1.49 2.62 10.42", "N 3.68 3.18 10.00"], "others": ["Cu 2.41 6.27 11.43", "Cu -0.23 3.82 11.01", "Cu 7.89 0.88 10.63", "Cu 2.10 4.10 10.46", "Cu 5.40 2.65 10.41", "Cu -0.44 6.31 10.39", "Cu -2.87 7.11 10.37", "Cu 4.24 5.09 10.31", "Cu 3.42 1.20 10.26", "Cu 1.18 1.99 10.18", "Cu -2.19 4.69 10.09", "Cu 5.67 0.26 10.01", "Cu -1.44 2.51 8.41", "Cu -1.46 7.49 8.27", "Cu 0.72 3.77 8.24", "Cu 2.86 2.55 8.21", "Cu 5.07 3.79 8.17", "Cu 2.92 7.54 8.16", "Cu 5.11 6.23 8.15", "Cu 2.87 5.08 8.13", "Cu 0.74 6.30 8.13", "Cu 0.71 1.16 8.08", "Cu 5.04 1.29 8.03", "Cu -1.37 5.05 7.99"]}, "run_times": ["r²SCAN+rVV10 relaxation of the starting surface in our DFT code, with other functionals' single points (60 atoms): 831 s on 16 vCPUs (AMD EPYC).", "r²SCAN+rVV10 relaxations of a gas in our DFT code, with other functionals' single points, 5 runs (1 to 4 atoms): 29 to 352 s each on 8 vCPUs (AMD EPYC, Intel Xeon).", "relaxations with the treatment undone, on the learned potential PET-MAD-S (1.6): 27 s on 32 vCPUs (Intel Xeon).", "r²SCAN+rVV10 relaxations of the surfaces that products leave behind, in our DFT code, with other functionals' single points, 2 runs (59 to 63 atoms): 465 to 3,507 s each on 32 vCPUs (AMD EPYC, Intel Xeon).", "basin hopping on the learned potentials PET-MAD-XS and PET-MAD-S (1.6), 2 runs (64 atoms): 575 to 717 s each on 16 vCPUs (AMD EPYC, Intel Xeon).", "random changes to structures, with no calculation, 2 runs: 7 s each on 4 vCPUs (Intel Xeon).", "relaxations with a learned potential, and not DFT, 5 runs (64 atoms): 1 to 24 s each on one shared H100.", "r²SCAN+rVV10 relaxations of a coverage's candidates in our DFT code, with other functionals' single points, 2 runs (64 atoms): 2,358 to 5,165 s each on 32 vCPUs (AMD EPYC, Intel Xeon)."]}